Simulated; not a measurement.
{"formula": "CoAs3", "space_group": "Im-3", "property": "relaxed structure and ground state", "method": {"name": "LAK", "program": "VASP 6.6.1", "in_general": "The crystal is relaxed with density functional theory in VASP, a plane-wave PAW code, using LAK, a meta-GGA functional, with spin. DFT starts from a learned potential's guess (PET-MAD or PET-OMat) where that lies near the starting structure, and from the starting structure too where the guess goes far. A few collinear magnetic orders are tried wherever a moment survives, and the relaxation keeps the starting symmetry unless such an order lowers it. All this is at 0 K, for perfectly ordered crystals, without zero-point energy, spin–orbit coupling, a Hubbard U or long-range dispersion forces. VASP gives the energies, forces and stresses, and our own optimiser moves the atoms and the cell, with the stress corrected for the finite cutoff."}, "values": {"volume_Å3_per_atom": 18.13, "density_g_per_cm3": 6.5, "formation_energy_eV_per_atom": -0.117, "band_gap_eV": 0.23, "least_direct_gap_eV": 0.23, "magnetic_order": "none"}, "structure": {"cell": {"a": 8.34}, "sites": [["Co", "8c", 0.25, 0.25, 0.25], ["As", "24g", 0, 0.149, 0.3438]], "relaxed_in": "LAK", "starting_structure": "a measured one from the Crystallography Open Database", "before_relaxation": {"space_group": "Im-3", "cell": {"a": 8.195}, "sites": [["Co", "8c", 0.25, 0.25, 0.25], ["As", "24g", 0, 0.1503, 0.3431]]}}, "measured": ["Measured at an unlisted temperature: a = 8.195 Å (Mandel and Donohue, Acta Crystallographica B 27, 2288, 1971; COD 2106188). The relaxed volume is 5.4% larger. In the measured cell, the relaxed fractional coordinates put every atom within 0.02 Å of its measured place."], "notes_on_the_results": {"notes": ["Relaxed CoAs₃: space group Im-3, 16 atoms in the primitive cell, 18.13 Å³ per atom, 6.50 g/cm³", "Neighbours: Co has 6 As at 2.38 Å [CoAs₆ octahedron, angles 85 to 95°]. As has 2 Co at 2.38 Å and 2 As at 2.49 and 2.61 Å.", "Formation energy: −0.117 eV per atom, from ferromagnetic fcc Co (space group Fm-3m; LAK puts this form 66 meV per atom lower than hcp Co) and grey As (space group R-3m).", "Magnetism: no moments survive from a start with parallel spins.", "Band gap (LAK): 0.23 eV, direct, at Γ."]}, "run_times": {"this_calculation": ["VASP, LAK single point, 2 runs (16 atoms): 4.9 min (3×3×3 k-mesh, spin-polarised, light settings) and 6.0 min (4×4×4 k-mesh) on 4 vCPUs (Intel Xeon).", "The learned potential PET-OMat, finite-difference Hessian to precondition DFT's relaxation (16 atoms): 8 s on 4 vCPUs (AMD EPYC).", "VASP, LAK relaxation (16 atoms, 32 k-points, 4 steps): 8.3 min on 16 vCPUs (AMD EPYC).", "VASP, LAK single point with band energies (16 atoms, 4×4×4 k-mesh, bands at 53 k-points): 9.1 min on 16 vCPUs (AMD EPYC).", "Together these used 5.4 vCPU-hours."]}}